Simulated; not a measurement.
{"material": "amorphous As₃₉Ge₈Te₅₃", "nominal_atomic_percent": {"As": 39.0, "Ge": 8.0, "Te": 53.0}, "how_its_cells_were_made": "A learned potential (a NEP) cooled 6 melts of about 100 atoms (starting temperature 1200 K) at 0.7 K/ps, under 0.3 GPa, and another, PET-MAD, annealed them. VASP, in r²SCAN+rVV10 without spin, then relaxed each glass's atoms and volume at 0 K. The melts were cooled under a load, which was chosen to bring six trial glasses near their measured densities. So fast a quench leaves more disorder than a real glass has, and the composition may really crystallise or unmix.", "cell": "Number 4 of 6. One cell's values scatter about the glass's.", "atoms_in_the_cell": {"As": 40, "Ge": 8, "Te": 54}, "structure": {"method": "A learned potential's quench, last relaxed in r²SCAN+rVV10 by our DFT code.", "cubic_cell_side_angstrom": 14.903, "positions_angstrom": {"As": [[13.62, 1.96, 4.88], [9.66, 1.44, 7.64], [3.41, 3.87, 0.41], [9.04, 11.77, 11.64], [4.39, 2.92, 3.79], [6.25, 9.2, 6.92], [5.39, 11.69, 10.76], [10.77, 7.64, 1.33], [13.5, 11.63, 3.06], [11.8, 1.32, 11.97], [6.93, 11.45, 7.68], [3.63, 3.22, 6.13], [6.81, 11.88, 12.77], [1.78, 6.22, 8.16], [4.17, 5.54, 11.87], [4.35, 5.47, 2.13], [4.44, 14.81, 13.18], [5.09, 12.52, 6.35], [1.23, 11.65, 9.93], [4.2, 9.5, 10.83], [4.75, 5.92, 9.51], [9.79, 7.19, 13.95], [2.58, 0.08, 1.56], [12.67, 3.65, 7.32], [10.03, 0.45, 5.39], [10.61, 5.23, 1.97], [2.47, 2.48, 2.27], [12.45, 0.1, 6.02], [1.97, 13.87, 9.02], [0.94, 11.09, 14.56], [10.44, 4.7, 7.1], [14.31, 6.97, 7.82], [13.95, 5.92, 5.62], [12.09, 1.38, 8.14], [13.81, 12.57, 12.45], [5.98, 8.04, 9.97], [6.83, 14.39, 12.72], [2.15, 11.17, 1.81], [6.24, 11.99, 4.2], [5.99, 9.56, 4.44]], "Ge": [[13.21, 14.4, 11.0], [12.09, 12.59, 14.25], [9.65, 10.27, 3.77], [2.71, 8.82, 2.26], [12.69, 2.17, 1.14], [5.04, 0.58, 4.14], [4.71, 14.11, 0.67], [5.48, 3.47, 12.07]], "Te": [[13.7, 2.22, 13.6], [10.11, 1.58, 1.5], [4.28, 1.74, 10.49], [8.69, 8.14, 6.94], [6.99, 4.53, 9.06], [11.39, 6.54, 5.39], [13.0, 9.29, 12.13], [11.71, 13.53, 2.52], [11.99, 12.97, 9.09], [6.93, 4.89, 1.95], [10.34, 10.65, 13.63], [6.36, 3.75, 6.14], [7.26, 5.88, 4.52], [3.04, 10.28, 8.58], [10.41, 14.71, 13.51], [9.32, 14.06, 8.96], [0.61, 0.65, 10.54], [13.56, 10.27, 0.76], [12.14, 9.93, 4.53], [7.97, 3.98, 11.64], [2.91, 14.02, 3.92], [3.34, 12.6, 12.15], [6.83, 8.04, 12.44], [6.08, 0.1, 6.48], [10.25, 10.14, 8.03], [5.63, 2.68, 14.55], [12.07, 6.71, 12.78], [2.13, 8.15, 13.3], [9.92, 2.71, 4.07], [1.83, 4.27, 11.74], [0.12, 8.34, 5.52], [4.58, 11.48, 0.93], [2.6, 5.59, 5.72], [8.54, 11.98, 5.6], [6.61, 0.28, 10.16], [0.43, 8.24, 11.06], [0.69, 7.18, 2.38], [13.22, 4.79, 9.66], [4.55, 7.77, 0.76], [6.69, 0.06, 2.17], [3.43, 9.26, 4.75], [1.33, 3.74, 9.0], [8.47, 8.27, 2.51], [9.36, 12.05, 1.95], [10.57, 5.78, 9.5], [8.81, 9.37, 10.59], [0.64, 6.22, 14.63], [13.15, 4.55, 2.14], [0.48, 13.6, 6.88], [9.82, 4.55, 14.41], [14.31, 11.11, 8.1], [14.19, 0.59, 2.68], [0.48, 13.71, 14.25], [0.93, 1.65, 6.26]]}}, "density": {"method": "The volume that VASP's r²SCAN+rVV10 gave after the learned potential's quench.", "known_error": "It was about 4% under the measured density in 32 chalcogenide glasses and films.", "g_per_cm3": 5.25}, "thermal_conductivity": {"method": "Calculated by the harmonic theory of Allen and Feldman, in r²SCAN+rVV10 without spin, by our plane-wave PAW DFT code. That relaxed the cell's atoms again at its volume, to 0.003 eV/Å, and found its force constants by perturbation theory, at 300 eV and Γ. They were interpolated to 4×4×4 wavevectors. The long-ranged forces of the Born charges are left out in this cell, where the filled and empty levels at that k-point, which may be a defect's, lie within 0.5 eV, and the levels there are smeared by 0.05 eV. A mode's diffusivity sums its couplings to the others by the heat flux, and we gave that sum's delta function a Gaussian's standard deviation of 0.31 meV, which is four spacings of the lower half of the modes. The modes have Bose–Einstein statistics, and the structure is frozen at every temperature. Anharmonicity, the long free paths of sound waves, any electrons' heat and a film's interfaces are left out.", "known_error": "It usually reads low, and it failed its check on changes. For about 35 chalcogenide glasses and films at room temperature, it gave a median of about 0.75 of the measured value, and 0.6 to 1.15 for eight in ten. Most bulk selenides read about 0.7, as did Ge₂Sb₂Te₅, the best-measured film, while one laboratory's films and two Te-rich glasses mostly read high. It followed the changes among bulk Ge–Ga–Se glasses, but among like tellurides it did worse than assuming none. Other temperatures are unchecked, and many such glasses soften or crystallise below 600 K.", "at_300_k_w_per_m_k": 0.127, "along_x_y_and_z_at_300_k_w_per_m_k": [0.122, 0.138, 0.121], "by_temperature_w_per_m_k": {"100 K": 0.119, "150 K": 0.124, "200 K": 0.125, "250 K": 0.126, "300 K": 0.127, "400 K": 0.127, "500 K": 0.127, "600 K": 0.128}}, "run_times": ["r²SCAN+rVV10 relaxation, perturbation theory and Allen–Feldman sums in our DFT code (102 atoms): 2,700 s on 16 vCPUs (AMD EPYC)."]}